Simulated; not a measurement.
{"property": "capture of carriers at a defect's level", "host": "monoclinic HfO₂", "formula": "HfO2", "space_group": "P2_1/c", "defect": "Lu on a site of Hf next to Sn on a site of Hf", "symbol": "Lu_Hf–Sn_Hf", "level": "(-2/-3)", "series": ["Capture at the levels of Lu_Hf–Sn_Hf in monoclinic HfO₂", "Capture at the (-2/-3) level of Lu_Hf in monoclinic HfO₂, alone and with a neighbouring defect", "Capture at the (-2/-3) level of Sn_Hf in monoclinic HfO₂, alone and with a neighbouring defect"], "method": "Every value is calculated by DFT, and not measured, in our plane-wave PAW DFT code. Each is under its method's name: the screened hybrid HSE06; DD-r²SCAN, which is r²SCAN with a share of 1/ε∞ = 0.22 of unscreened exact exchange; the middle-range hybrid HISS; or plain r²SCAN, whose gap is too narrow. The cell has 144 sites, on r²SCAN's lattice, with one mean-value k-point and smooth cutoffs centred on 510 eV (HSE06 and HISS) and 540 eV (DD-r²SCAN and r²SCAN). Each charge's start came from a search of many sites, shapes and spins in r²SCAN and HSE06, on an earlier build. HSE06 relaxed those starts. To find two states that a downhill path joins, one charge's structure is then given the other charge and relaxed. Each method relaxed both states at those spins, and followed each along the line through the minima, with closed shells kept unpolarised. Lower electronic states were searched for at both minima's structures, and not at the other points. The points take a looser SCF tolerance than the default, which moved a test's energy by under 0.2 meV. Where the carrier leaves its orbital on the defect, the difference of the two curves is extended as a straight line. Levels have Kumagai and Oba's correction (Phys. Rev. B 89, 195205), and count from that method's own band edges. The ions beyond the cell are added, as a second vibration that a point charge displaces, to the relaxation energies, Huang–Rhys factors, light, barriers and cross-sections. Cross-sections follow Alkauskas, Yan and Van de Walle (Phys. Rev. B 90, 075202), on each method's anharmonic curves. All take HSE06's electron–phonon coupling with the bands within 26 meV of the edge, uncorrected for the cell's charge, and a point charge's Sommerfeld factor at HSE06's harmonic mean mass. That analysis is by our own code. There is no spin–orbit coupling, dispersion term, vibrational entropy or narrowing of the gap by vibrations.", "lab_check": {"result": "This kind missed most of the marks that were set before it was compared with measurements. Only its levels passed. The figures are HSE06's, mostly for Si, Ge and GaN, and no gate oxide or silicon nitride was checked.", "levels": "Passed in HSE06 and DD-r²SCAN, and missed in the other two. 55 of 57 were found, and missed by 0.13 eV on average (10% of the gap), and by up to 0.67. DD-r²SCAN's missed by 0.13, HISS's by 0.18 and r²SCAN's by 0.28. Differences within a host missed by 0.14 eV, which is 90% of their mean size, though those over 0.2 eV had the right sign in 93% of pairs. The only three in oxides (Ga₂O₃ and ZnO) were all about 0.4 eV too shallow (34 to 71% of their depth). HSE06's gaps of GaN and AlN are 8% too narrow, and the other hybrids' 5 to 16% too wide. Oxides' gaps may be further off.", "relaxation_energies": "Missed. 20 were too large by 0.17 eV on average (53% of the measured mean), as an offset and not a factor, and the other hybrids' were larger still. In GaN about 0.07 eV of that comes from how the measured ones are defined. Changes within a host were good to 28%, and those over 0.1 eV had the right sign in 96% of pairs. Ten phonon energies were 37% too low, largely as they leave out the ions beyond the cell.", "light": "Missed. All 16 energies were too low, by 0.45 eV on average (17%; DD-r²SCAN's missed by 12% and HISS's by 11%) and by up to 1.3 in ZnO, though changes over 0.2 eV within a host all had the right sign. Ten widths in GaN were within 11% on average, but their order was unreliable.", "cross_sections": "Missed badly. 30 of 44 got a value. The 16 that release under three times their relaxation energy were off by a median factor of 10, and by up to 10⁵. The other 14 were off by a median factor of about 6,000, and by up to 10¹⁰ or more, nearly all too low, as were all 7 at attractive centres.", "barriers": "Missed. The cross-sections' own had a value for only 11, which missed by 0.02 eV on average, or as much as their size. Of the 16 classical barriers on the curves, 8 were under 0.1 eV, and the rest were 0.12 to 2.3 eV. So a high barrier or a small cross-section here doesn't show that the real capture is slow."}, "known_error": "A random sample, of 69 levels of 25 defects, was repeated in HSE06 in a cell about twice as large, at one k-point. In gaps over 2 eV the levels moved by 0.3% of the gap on average, the relaxation energies by 1.5% of their mean and the barriers by 5% of theirs. In narrower gaps those were 1.3%, 7% and 27%, the last mostly in a few cases. Cross-sections typically moved under twofold, but at worst by over 10⁵ (in Ge). By the later, fuller set of those repeats, about one in nine distances between the minima, and one in seven Huang–Rhys factors, moved by 10% or more. Searching 26 crossings in all coordinates changed their barriers by about 20% of their mean, and lowered 5 by over 0.1 eV. In a small cell, VASP's HSE06 repeated 172 sums of the two relaxation energies to 0.3% of their mean in the wider gaps, and to 0.5% in the narrower. In one more it ended in another electronic state, and was 55% higher. A barrier that rests on an extended curve is rough. Searching 61 defects again, with three times the random moves, found a lower state at 7 of their 183 stable charges (4%).", "definitions": "Q is the mass-weighted distance along the straight line from the higher charge's minimum (x = 0) to the lower's (x = 1). A charge's relaxation energy is its energy at the other's structure above its own minimum. Its phonon energy is from the cell's curvature along Q about that minimum, and its Huang–Rhys factor counts the phonons in its relaxation. A barrier on the curves is the least classical energy at which the two states meet, with the carrier at its band's edge. Tunnelling or a crossing off the line can make a real activation energy far lower, and a repulsive centre's field adds to it. Marcus's is (released − λ)²/4λ, for the mean relaxation energy λ, where the two are within twofold. A capture is inverted if it releases more than the final charge's relaxation energy. Light's energies are vertical ones, between the level and that band's edge. They're given where they lie in the gap and both charges keep the carrier on the defect, and don't show that it glows. A width is at half height, for a Gaussian. It takes one vibration along the line for all those in the cell, and so is narrower than they would give wherever soft and stiff ones both take part. A cross-section is for direct capture by many phonons alone, into one final structure, and is the coefficient over √(3kT/m), with the density-of-states mass. It leaves out capture through excited or hydrogen-like states, other vibrations, Auger capture and light, so a real one can be far larger. The carrier is taken to be in its band, though many oxides trap holes by themselves. A host's atom between the sites, with an empty site beside it, has sometimes just swung aside by about 1 Å, with its bonds whole. A small v is a vacancy.", "notes_with_values_in_HSE06_unless_they_name_another_method": ["In this host HSE06 traps a hole with no defect, about 0.11 eV from its band's edge. So a defect binds one only by as much as its level is deeper than that.", "Some of these results are doubtful; see the notes after them."], "band_gap_eV": {"HSE06": 5.72, "DD-r²SCAN": 6.58, "HISS": 6.58, "r²SCAN": 4.59}, "level_above_valence_band_eV": {"HSE06": 4.5, "DD-r²SCAN": 5.05, "HISS": 5.21, "r²SCAN": 3.79}, "distance_between_the_minima_u½Å": {"HSE06": 2.22, "DD-r²SCAN": 2.34, "HISS": 2.29, "r²SCAN": 2.25}, "longest_move_of_an_atom_Å": {"HSE06": 0.21, "DD-r²SCAN": 0.22, "HISS": 0.21, "r²SCAN": 0.22}, "part_of_each_relaxation_energy_from_ions_beyond_the_cell_eV": 0.28, "states": [{"charge": -2, "net_spin_μB": 1, "structure_in_HSE06": "One Lu lies on a 7-fold site of Hf, with 7 O at 2.11 to 2.37 Å. One Sn lies on a 7-fold site of Hf, with 7 O at 2.01 to 2.53 Å. Those two atoms are 3.87 Å apart.", "relaxation_energy_eV": {"HSE06": 1.19, "DD-r²SCAN": 1.25, "HISS": 1.3, "r²SCAN": 1.11}, "phonon_energy_meV": {"HSE06": 40, "DD-r²SCAN": 40, "HISS": 42, "r²SCAN": 37}, "Huang_Rhys_factor": {"HSE06": 26.0, "DD-r²SCAN": 28.0, "HISS": 28.0, "r²SCAN": 26.0}}, {"charge": -3, "net_spin_μB": 0, "structure_in_HSE06": "One Lu lies on a 7-fold site of Hf, with 7 O at 2.09 to 2.41 Å. One Sn lies on a 7-fold site of Hf, with 7 O at 2.07 to 2.63 Å. Those two atoms are 3.81 Å apart.", "relaxation_energy_eV": {"HSE06": 1.12, "DD-r²SCAN": 1.18, "HISS": 1.24, "r²SCAN": 1.0}, "phonon_energy_meV": {"HSE06": 38, "DD-r²SCAN": 37, "HISS": 39, "r²SCAN": 36}, "Huang_Rhys_factor": {"HSE06": 25.0, "DD-r²SCAN": 27.0, "HISS": 28.0, "r²SCAN": 23.0}}], "electron_capture": {"reaction": "Lu_Hf–Sn_Hf(-2) + e⁻ → Lu_Hf–Sn_Hf(-3)", "centre": "repulsive", "energy_released_eV": {"HSE06": 1.22, "DD-r²SCAN": 1.53, "HISS": 1.36, "r²SCAN": 0.8}, "barrier_on_the_curves_eV": {"HSE06": 0.0, "DD-r²SCAN": 0.03, "HISS": 0.0, "r²SCAN": 0.01}, "Marcus's_barrier_eV": {"HSE06": 0.0, "DD-r²SCAN": 0.02, "HISS": 0.0, "r²SCAN": 0.02}, "emitted_light_eV": {"HSE06": 0.1, "DD-r²SCAN": 0.35, "HISS": 0.12}, "absorbed_light_that_frees_the_carrier_eV": {"HSE06": 2.41, "DD-r²SCAN": 2.78, "HISS": 2.67, "r²SCAN": 1.91}, "direct_multiphonon_cross_section_at_300_K_cm²": {"HSE06": 4.3e-18, "DD-r²SCAN": 2.3e-18, "HISS": 4.2e-18, "r²SCAN": 3e-18}, "its_range_among_the_hybrids_in_decades": 0.3, "in_HSE06": {"coupling_eV_per_u½Å": 0.045, "coupling_taken_at": "Lu_Hf–Sn_Hf(-3)", "Sommerfeld_factor_at_300_K": 0.00016, "coefficient_at_300_K_cm³_per_s": 4e-11, "cross_section_cm²": {"150 K": 3.2e-19, "450 K": 1.3e-17}, "its_activation_energy_near_300_K_eV": 0.08}}, "hole_capture": {"reaction": "Lu_Hf–Sn_Hf(-3) + h⁺ → Lu_Hf–Sn_Hf(-2)", "centre": "attractive", "energy_released_eV": {"HSE06": 4.5, "DD-r²SCAN": 5.05, "HISS": 5.21, "r²SCAN": 3.79}, "barrier_on_the_curves_eV": {"HSE06": "over 2.5", "DD-r²SCAN": "over 2.5", "HISS": "over 2.5"}, "Marcus's_barrier_eV": {"HSE06": 2.43, "DD-r²SCAN": "over 2.5", "HISS": "over 2.5", "r²SCAN": 1.77}, "emitted_light_eV": {"HSE06": 3.31, "DD-r²SCAN": 3.8, "HISS": 3.91, "r²SCAN": 2.68}, "its_width_at_0_K_eV": {"HSE06": 0.56, "DD-r²SCAN": 0.57, "HISS": 0.59, "r²SCAN": 0.54}, "absorbed_light_that_frees_the_carrier_eV": {"HSE06": 5.62, "DD-r²SCAN": 6.23, "HISS": 6.46}, "doubts_on_the_cross_section": "In HSE06 the capture releases over three times its relaxation energy, where one vibration gives far too little, and other routes usually take over. An attractive centre often captures much faster through its hydrogen-like states.", "direct_multiphonon_cross_section_at_300_K_cm²": {"HSE06": "under 1e-24", "DD-r²SCAN": "under 1e-24", "HISS": "under 1e-24", "r²SCAN": "under 1e-24"}, "in_HSE06": {"coupling_eV_per_u½Å": 0.0047, "coupling_taken_at": "Lu_Hf–Sn_Hf(-2)", "Sommerfeld_factor_at_300_K": 45.0}}, "agreement_between_methods": {"the_level_lies": {"in the gap's upper half": "HSE06, DD-r²SCAN, HISS and r²SCAN"}, "the_lower_barrier_on_the_curves_is": {"the electron's": "HSE06, DD-r²SCAN, HISS and r²SCAN"}, "the_electron's_capture_is": {"inverted": "HSE06, DD-r²SCAN and HISS", "not inverted": "r²SCAN"}, "the_hole's_capture_is": {"inverted": "HSE06, DD-r²SCAN, HISS and r²SCAN"}, "range_of_λ_among_the_hybrids_as_percent_of_its_mean": 10}, "atoms_in_HSE06": {"orbital_that_takes_the_carrier": "By Löwdin's projections at x = 0.5 and one k-point, which can make like atoms differ, it has 51% on Sn1 (mostly s), 6% on O9 (mostly p) and 6% on O1 (mostly p), and 3% on the half of the atoms that is furthest from the defect.", "bonds_and_near_distances_that_change_most_Å_from_-2_to_-3": ["O12–Sn1 2.385 → 2.606", "O10–Sn1 2.365 → 2.563", "O9–Sn1 2.329 → 2.499", "O13–Sn1 2.526 → 2.634", "O4–Sn1 2.158 → 2.254", "Hf1–O9 2.163 → 2.078"], "columns": "atom | place at x = 0, in Å from the defect's middle | move to x = 1, in Å | moments at x = 0 and 1, in μB | Bader charges likewise", "nearest_atoms": ["Lu1 | -1.41 -1.31 0.24 | -0.01 0.00 -0.01 | 0.00 0.00 | 2.23 2.22", "Sn1 | 1.41 1.31 -0.24 | -0.06 -0.02 0.04 | 0.41 0.00 | 2.08 1.53", "O1 | -0.33 0.33 -0.53 | -0.19 0.09 0.02 | 0.06 0.00 | -1.36 -1.38", "O2 | 0.34 2.93 0.54 | -0.01 0.10 0.01 | 0.06 0.00 | -1.35 -1.36", "O3 | 0.43 -2.36 0.56 | 0.02 0.04 -0.02 | 0.00 0.00 | -1.37 -1.38", "O4 | 0.76 2.01 -2.18 | -0.02 0.00 -0.07 | 0.03 0.00 | -1.36 -1.36", "O5 | -2.09 -2.80 -1.24 | 0.00 0.00 -0.01 | 0.00 0.00 | -1.42 -1.42", "O6 | -0.62 -0.60 2.23 | 0.00 -0.01 0.00 | 0.00 0.00 | -1.37 -1.37", "O7 | -3.02 -0.10 1.28 | -0.01 0.00 0.00 | 0.00 0.00 | -1.42 -1.42", "O8 | -2.54 -2.88 1.47 | 0.00 0.00 -0.01 | 0.00 0.00 | -1.41 -1.41", "O9 | 2.23 -0.21 1.32 | 0.09 -0.11 0.12 | 0.08 0.00 | -1.39 -1.39", "O10 | 2.67 -0.30 -1.44 | 0.12 -0.10 -0.05 | 0.05 0.00 | -1.39 -1.39", "O11 | -2.61 -0.19 -1.46 | -0.07 -0.01 -0.02 | 0.01 0.00 | -1.41 -1.41", "O12 | 3.18 2.52 -1.27 | 0.10 0.07 -0.08 | 0.06 0.00 | -1.40 -1.40", "O13 | 2.73 2.47 1.56 | 0.04 0.05 0.07 | 0.05 0.00 | -1.39 -1.40", "Hf1 | 1.09 -1.69 2.42 | 0.01 0.00 0.01 | 0.01 0.00 | 2.76 2.75"]}, "curves_in_HSE06": {"columns": "x | Q in u½Å | the cell's energy in eV above its own minimum, of Lu_Hf–Sn_Hf(-2) | of Lu_Hf–Sn_Hf(-3). Brackets mark a point that the curve leaves out, as one charge's electrons are changing their state there or before it, and a dash one that wasn't obtained.", "points": ["-2.21 | -4.89 | 3.858 | –", "-1.28 | -2.84 | 1.256 | (2.915)", "-0.80 | -1.76 | 0.577 | (2.224)", "-0.39 | -0.85 | 0.141 | 1.501", "0.00 | 0.00 | 0.000 | 0.833", "0.25 | 0.55 | 0.059 | 0.479", "0.50 | 1.11 | 0.234 | 0.215", "0.75 | 1.66 | 0.519 | 0.054", "1.00 | 2.22 | 0.906 | 0.000", "1.40 | 3.11 | 1.722 | 0.138", "1.84 | 4.08 | 2.855 | 0.592", "2.31 | 5.11 | 4.278 | 1.387", "2.81 | 6.23 | 6.026 | 2.583"]}, "host_crystal": {"primitive_cell_Å": ["5.1136 0.0000 -0.0068", "0.0000 5.1816 0.0000", "-0.8647 0.0000 5.2237"], "supercell_matrix": [[-1, 2, -1], [1, 2, 1], [2, -1, -1]], "nearest_image_Å": 12.4, "means_over_directions_in_r²SCAN": {"optical_permittivity": 4.55, "static_permittivity": 17.6, "mean_longitudinal_optical_phonon_meV": 83}, "masses_of_one_band_and_valley_in_HSE06": {"electron": {"density_of_states": 1.6, "harmonic_mean": 1.3}, "hole": {"density_of_states": 3.1, "harmonic_mean": 2.7}}}, "notes_on_the_results": {"notes_with_values_in_HSE06_unless_they_name_another_method": ["Lu_Hf–Sn_Hf(-2) is never the lowest charge (a negative U), by at least 0.27 eV: -1 and -3 are equal at 4.77 eV from the valence band's edge.", "In the search for starts this pair at -2 and -3 lay above its separated parts at every Fermi level, so there it isn't bound, and would last only while they can't move."]}, "run_times": ["HSE06 relaxation and search for lower electronic states in our DFT code, 3 runs (144 atoms): 33 to 34 s each on one H100.", "HSE06 in our DFT code: both charges' relaxations, the points of both curves, and the searches for lower electronic states (144 atoms): 371 s on one H100.", "HSE06 relaxation of the perfect supercell, and band edges in the primitive cell, in our DFT code (144 atoms): 19 s on one H200.", "HSE06 electron–phonon couplings with the band edges in our DFT code (144 atoms): 153 s on one H100.", "DD-r²SCAN in our DFT code: both charges' relaxations, the points of both curves, and the searches for lower electronic states (144 atoms): 333 s on one H100.", "DD-r²SCAN relaxation of the perfect supercell, and band edges in the primitive cell, in our DFT code (144 atoms): 17 s on one H200.", "HISS in our DFT code: both charges' relaxations, the points of both curves, and the searches for lower electronic states (144 atoms): 287 s on one H100.", "HISS relaxation of the perfect supercell, and band edges in the primitive cell, in our DFT code (144 atoms): 49 s on one H200.", "r²SCAN in our DFT code: both charges' relaxations, the points of both curves, and the searches for lower electronic states (144 atoms): 1,169 s on 32 vCPUs (Intel Xeon 6975P-C).", "r²SCAN relaxation of the perfect supercell, and band edges in the primitive cell, in our DFT code (144 atoms): 20 s on 32 vCPUs (AMD EPYC)."]}